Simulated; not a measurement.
{"material": "amorphous SiO₂/largely crystalline HfO₂ with an oxide layer of 50% In and 50% Nb", "family": "dipole layers between amorphous silica and largely crystalline hafnia", "design": {"dopant": "Nb", "codopant": "In", "share": 50}, "added_cations_1e14_per_cm2": {"In": 3.63, "Nb": 3.63}, "method": "Learned potentials made this structure. NEP89 quenched the two films, and PET-MAD relaxed them, and then, with every mass set to 25 u, melted the middle of the stack at 5000 K, held it at 3200 K for 4.5 ps, cooled it to 1400 K in 9 ps and then to 100 K, and relaxed it. r²SCAN at 500 eV (PAW, Γ point, dipole correction) then relaxed it for up to 12 steps, towards 0.12 eV/Å. Atoms tagged 0 stayed where the potentials put them, and those tagged 2 moved as one body. The undoped stacks' and crystalline oxides' values were calculated beforehand in the DFT code, with the same PAW files. A threshold shift is the vacuum step of a blank, which is the same stack with a layer of HfO₂, less this stack's.", "check_against_measurements": "This method missed its check: for six elements, differences between mean shifts were 0.32 V off, where 0.25 was allowed and predicting no change gives 0.44. That supports a large change's direction, and not its size. The other quantities are unchecked. No measured shift was compared for In. No measured shift was compared for Nb.", "limits": "There is no silicon channel, gate metal or fixed charge, and the layer was put at the interface by hand. The potentials have no explicit long-range electrostatics. PET-MAD's energies favour large dipoles more than r²SCAN's do, so it probably exaggerates differences between layers. The slab's free faces can set its gap. The melt's height is fixed by an assumed volume for each oxide, which the added thickness mostly repeats.", "note": "This is one small glass. Its step scatters from glass to glass by 0.6 to 1.2 V, depending on the layer, so only the mean of many is a prediction. A state's shares are as the DFT code divides it among the atoms, and another division would give other shares.", "zero_of_the_shifts": "The blank only adds HfO₂ to HfO₂, which should shift nothing, yet its vacuum step lies 0.26 ± 0.05 V from that of the stack with no layer, for an unknown cause. So the zero of these shifts is unsure by about that much, and those from the blank were mostly more negative than the measured ones. This layer's mean shift is negative from the blank and positive from the stack with no layer, so the calculation doesn't show which way it moves a threshold.", "threshold_shift_of_all_cells_V": {"mean": -0.036, "standard_error": 0.068, "cells": 126, "mean_from_the_stack_with_no_layer": 0.229}, "r2SCAN": {"vacuum_step_hafnia_less_silica_eV": 0.491, "slab_gap_eV": 2.236, "highest_filled_state_shares": {"O": 0.94, "Si": 0.0, "Hf": 0.06, "Nb": 0.0, "In": 0.0}, "lowest_empty_state_shares": {"O": 0.51, "Si": 0.24, "Hf": 0.01, "Nb": 0.04, "In": 0.2}, "threshold_shift_V": -1.238, "largest_force_left_eV_per_angstrom": 0.076, "dopants": {"In": {"effective_coordination_number": 4.56, "oxygen_bond_angstrom": 2.121, "share_of_its_oxygens_on_Si": 0.38, "share_of_its_oxygens_on_Hf": 0.62}, "Nb": {"effective_coordination_number": 4.54, "oxygen_bond_angstrom": 1.909, "share_of_its_oxygens_on_Si": 0.14, "share_of_its_oxygens_on_Hf": 0.43}}, "Si_O_Si_bridges": 43, "oxygens_on_one_Si": 9, "O_O_bonds": 0}, "structure_from_the_learned_potentials": {"cell_angstrom": [10.5, 10.5, 29.0], "elements": "O Si Si O Si Si O O O O O O O O Si Si O Si O O Si O Si O O O O O O O O O Si Si Si Si O Si O O O O O O O O O Si Si Si O O Si O Si Si Si O O Si O Si O O O O O O O O Si O O O O Hf O Hf Hf O O Hf O O Hf O O O O O O O O O Hf O O O O Hf Hf O Hf Hf Hf O O Hf O Hf O O Hf Hf Hf O Hf O Hf Hf O Hf O O O O O O O O O O O O Hf O O Hf O O Hf Hf O O Nb In O O O O O O In O O O O O O Nb O O O Nb Nb In In O", "tags": "001111010100100111101010100001111000001110011111100001000101111000001001212112212111211222221112121212211222212222211212111111122121111222211212111111111111111111111111", "positions_angstrom": [[3.792, 8.636, 7.453], [7.759, 6.128, 5.72], [9.044, 0.904, 8.751], [5.16, 9.57, 12.074], [10.373, 8.77, 8.619], [2.051, 9.604, 10.69], [2.529, 9.743, 5.524], [4.114, 5.175, 9.633], [0.84, 8.974, 7.327], [9.71, 7.326, 8.805], [9.82, 1.981, 7.856], [0.315, 0.647, 5.836], [0.661, 9.157, 9.981], [5.934, 2.507, 5.43], [5.158, 8.145, 8.194], [5.579, 0.631, 11.792], [1.868, 2.775, 12.571], [3.171, 1.085, 8.868], [7.895, 10.381, 15.854], [5.305, 6.587, 7.812], [2.649, 1.769, 11.631], [7.894, 6.068, 7.331], [4.819, 5.442, 11.062], [7.062, 10.428, 5.384], [6.763, 3.027, 9.421], [6.581, 5.103, 5.272], [7.075, 1.338, 7.582], [5.059, 8.904, 5.147], [7.426, 7.683, 5.311], [5.173, 8.525, 9.712], [1.782, 0.342, 11.692], [6.033, 0.696, 10.188], [7.554, 4.057, 10.45], [0.003, 4.905, 5.859], [1.467, 10.311, 6.609], [2.9, 5.617, 5.653], [6.392, 8.9, 7.452], [5.436, 4.038, 5.737], [3.732, 4.764, 12.025], [5.027, 6.941, 11.597], [8.963, 1.158, 10.266], [0.161, 3.307, 5.706], [8.515, 2.015, 5.533], [6.34, 4.936, 11.047], [9.523, 1.425, 17.998], [3.141, 10.165, 9.627], [2.732, 2.168, 9.999], [3.799, 4.881, 13.627], [6.053, 1.668, 8.903], [7.073, 1.446, 5.963], [10.377, 5.223, 7.458], [4.625, 1.343, 8.161], [3.629, 8.592, 5.817], [8.613, 4.956, 9.553], [6.535, 8.962, 5.813], [9.963, 1.967, 6.236], [4.356, 5.309, 8.077], [4.222, 1.503, 12.009], [9.2, 5.596, 5.138], [5.422, 3.009, 15.323], [2.894, 8.364, 11.301], [4.533, 8.391, 11.183], [9.174, 9.877, 8.324], [1.372, 5.433, 5.185], [4.016, 4.548, 5.066], [2.956, 5.472, 7.279], [5.168, 4.098, 7.353], [2.117, 0.875, 7.682], [4.928, 3.781, 13.982], [3.246, 7.139, 5.245], [9.157, 5.873, 8.311], [8.266, 3.409, 11.743], [4.272, 7.46, 23.934], [5.326, 1.38, 15.221], [0.775, 10.274, 23.889], [7.835, 2.5, 18.578], [4.025, 9.111, 20.123], [0.774, 3.654, 22.399], [4.275, 8.906, 22.412], [0.654, 6.41, 19.919], [6.026, 5.069, 21.917], [2.367, 5.203, 19.895], [0.468, 9.729, 15.938], [2.22, 9.128, 18.062], [4.274, 3.653, 22.401], [1.964, 1.336, 14.985], [9.849, 4.597, 14.534], [6.026, 10.319, 21.927], [0.773, 5.02, 23.874], [7.772, 10.273, 23.888], [7.776, 5.021, 23.874], [2.524, 5.068, 21.918], [7.852, 3.896, 20.253], [9.416, 3.97, 18.125], [2.463, 0.008, 19.747], [7.772, 2.216, 23.93], [9.234, 6.58, 18.102], [7.772, 7.46, 23.933], [6.995, 3.446, 15.463], [6.023, 6.316, 23.504], [7.742, 7.954, 18.781], [4.272, 2.214, 23.932], [0.774, 8.908, 22.414], [0.646, 2.622, 18.298], [0.921, 3.034, 14.377], [2.525, 2.539, 22.117], [9.524, 7.793, 22.122], [7.774, 8.907, 22.413], [9.523, 10.32, 21.932], [6.197, 5.247, 19.882], [6.023, 7.793, 22.121], [2.523, 10.32, 21.93], [9.523, 6.314, 23.504], [9.522, 1.072, 23.513], [2.524, 6.315, 23.504], [0.764, 9.116, 20.242], [9.473, 5.233, 19.774], [0.774, 2.216, 23.929], [9.516, 0.04, 19.765], [6.023, 1.068, 23.511], [9.512, 9.072, 18.25], [0.668, 7.855, 18.502], [2.592, 3.888, 18.347], [3.869, 1.41, 19.649], [0.678, 3.864, 20.131], [4.354, 3.506, 16.471], [7.974, 1.281, 20.021], [9.523, 2.541, 22.119], [4.278, 10.272, 23.886], [7.858, 6.423, 20.183], [4.275, 5.019, 23.874], [5.829, 6.888, 18.807], [3.099, 6.723, 18.995], [0.776, 1.191, 19.862], [4.315, 8.24, 18.36], [9.525, 5.068, 21.917], [6.022, 2.54, 22.118], [7.772, 3.655, 22.4], [2.524, 7.794, 22.122], [4.314, 4.212, 20.198], [4.43, 2.844, 18.497], [2.524, 1.07, 23.512], [7.985, 9.099, 20.303], [0.774, 7.46, 23.933], [9.297, 9.296, 15.147], [9.857, 5.595, 16.318], [6.154, 1.45, 17.716], [9.072, 7.528, 15.425], [6.82, 1.092, 12.676], [4.262, 6.398, 14.013], [1.149, 6.457, 16.962], [2.11, 1.182, 17.643], [2.67, 5.077, 16.545], [4.154, 9.846, 16.746], [2.793, 9.088, 14.701], [9.709, 2.066, 13.766], [0.954, 3.508, 16.385], [6.189, 3.878, 18.432], [5.829, 8.943, 14.987], [2.223, 10.467, 16.161], [6.315, 9.115, 17.803], [3.986, 7.013, 16.577], [9.312, 9.654, 13.336], [6.06, 0.009, 16.412], [4.25, 8.019, 15.019], [8.83, 0.911, 12.31], [8.192, 3.574, 13.822], [2.423, 4.637, 14.452]]}, "structure_after_r2SCAN": {"cell_angstrom": [10.5, 10.5, 29.0], "elements": "O Si Si O Si Si O O O O O O O O Si Si O Si O O Si O Si O O O O O O O O O Si Si Si Si O Si O O O O O O O O O Si Si Si O O Si O Si Si Si O O Si O Si O O O O O O O O Si O O O O Hf O Hf Hf O O Hf O O Hf O O O O O O O O O Hf O O O O Hf Hf O Hf Hf Hf O O Hf O Hf O O Hf Hf Hf O Hf O Hf Hf O Hf O O O O O O O O O O O O Hf O O Hf O O Hf Hf O O Nb In O O O O O O In O O O O O O Nb O O O Nb Nb In In O", "tags": "001111010100100111101010100001111000001110011111100001000101111000001001212112212111211222221112121212211222212222211212111111122121111222211212111111111111111111111111", "positions_angstrom": [[3.792, 8.636, 7.453], [7.759, 6.128, 5.72], [9.228, 0.915, 8.89], [5.26, 9.484, 12.058], [10.396, 8.755, 8.633], [2.096, 9.566, 10.679], [2.529, 9.743, 5.524], [4.071, 5.194, 9.635], [0.84, 8.974, 7.327], [9.697, 7.331, 8.792], [9.82, 1.981, 7.856], [0.315, 0.647, 5.836], [0.7, 9.107, 9.988], [5.934, 2.507, 5.43], [5.158, 8.145, 8.194], [5.698, 0.529, 11.739], [2.009, 2.682, 12.602], [3.185, 1.062, 8.866], [8.063, 10.037, 15.918], [5.305, 6.587, 7.812], [2.749, 1.696, 11.625], [7.894, 6.068, 7.331], [4.826, 5.386, 11.064], [7.062, 10.428, 5.384], [6.794, 2.97, 9.46], [6.581, 5.103, 5.272], [7.075, 1.338, 7.582], [5.059, 8.904, 5.147], [7.426, 7.683, 5.311], [5.18, 8.42, 9.731], [1.845, 0.292, 11.686], [6.122, 0.583, 10.121], [7.578, 4.067, 10.439], [0.003, 4.905, 5.859], [1.467, 10.311, 6.609], [2.9, 5.617, 5.653], [6.392, 8.9, 7.452], [5.436, 4.038, 5.737], [3.898, 4.534, 12.048], [4.933, 6.864, 11.686], [9.205, 1.14, 10.408], [0.161, 3.307, 5.706], [8.515, 2.015, 5.533], [6.371, 5.034, 10.878], [9.689, 1.098, 18.025], [3.163, 10.124, 9.591], [2.755, 2.13, 10.004], [3.984, 4.548, 13.666], [6.086, 1.626, 8.892], [7.073, 1.446, 5.963], [10.377, 5.223, 7.458], [4.625, 1.343, 8.161], [3.629, 8.592, 5.817], [8.655, 4.918, 9.515], [6.535, 8.962, 5.813], [9.963, 1.967, 6.236], [4.356, 5.309, 8.077], [4.335, 1.399, 11.923], [9.2, 5.596, 5.138], [5.574, 2.629, 15.311], [2.921, 8.336, 11.298], [4.554, 8.323, 11.214], [9.228, 9.903, 8.397], [1.372, 5.433, 5.185], [4.016, 4.548, 5.066], [2.956, 5.472, 7.279], [5.168, 4.098, 7.353], [2.117, 0.875, 7.682], [5.04, 3.362, 13.956], [3.246, 7.139, 5.245], [9.157, 5.873, 8.311], [8.275, 3.506, 11.748], [4.449, 7.107, 23.97], [5.462, 0.999, 15.225], [0.951, 9.922, 23.925], [8.008, 2.162, 18.614], [4.197, 8.742, 20.162], [0.951, 3.302, 22.435], [4.451, 8.553, 22.448], [0.833, 6.062, 19.929], [6.203, 4.717, 21.954], [2.532, 4.846, 19.933], [0.659, 9.311, 15.966], [2.404, 8.801, 18.1], [4.45, 3.301, 22.437], [2.028, 0.97, 14.91], [9.986, 4.28, 14.581], [6.202, 9.966, 21.964], [0.95, 4.667, 23.91], [7.948, 9.921, 23.925], [7.953, 4.668, 23.91], [2.701, 4.715, 21.954], [8.029, 3.552, 20.278], [9.592, 3.652, 18.145], [2.638, -0.372, 19.82], [7.948, 1.863, 23.966], [9.39, 6.248, 18.164], [7.948, 7.108, 23.969], [7.138, 3.081, 15.419], [6.199, 5.963, 23.54], [7.897, 7.603, 18.829], [4.448, 1.861, 23.968], [0.951, 8.555, 22.45], [0.822, 2.272, 18.31], [1.053, 2.754, 14.411], [2.701, 2.187, 22.153], [9.701, 7.44, 22.159], [7.95, 8.554, 22.449], [9.699, 9.967, 21.969], [6.37, 4.895, 19.926], [6.199, 7.44, 22.157], [2.7, 9.968, 21.966], [9.7, 5.962, 23.54], [9.699, 0.72, 23.549], [2.7, 5.963, 23.54], [0.928, 8.756, 20.269], [9.645, 4.901, 19.828], [0.95, 1.863, 23.965], [9.68, -0.3, 19.798], [6.2, 0.716, 23.547], [9.673, 8.745, 18.256], [0.833, 7.531, 18.525], [2.766, 3.568, 18.342], [4.01, 1.042, 19.572], [0.856, 3.511, 20.149], [4.54, 3.148, 16.479], [8.138, 0.933, 20.044], [9.699, 2.188, 22.155], [4.454, 9.919, 23.922], [8.02, 6.081, 20.229], [4.451, 4.667, 23.911], [5.992, 6.54, 18.854], [3.273, 6.359, 19.019], [0.968, 0.832, 19.849], [4.473, 7.88, 18.4], [9.701, 4.715, 21.953], [6.198, 2.188, 22.154], [7.949, 3.302, 22.436], [2.701, 7.441, 22.158], [4.481, 3.845, 20.217], [4.599, 2.524, 18.501], [2.7, 0.718, 23.548], [8.17, 8.754, 20.329], [0.95, 7.108, 23.969], [9.445, 8.916, 15.249], [10.001, 5.196, 16.412], [6.345, 1.107, 17.72], [9.184, 7.169, 15.516], [6.978, 0.955, 12.593], [4.556, 6.009, 14.096], [1.288, 6.12, 16.992], [2.242, 0.854, 17.54], [2.863, 4.809, 16.59], [4.318, 9.451, 16.708], [3.012, 8.731, 14.637], [9.831, 1.825, 13.702], [1.101, 3.18, 16.4], [6.367, 3.548, 18.448], [6.039, 8.586, 14.991], [2.384, 10.128, 16.113], [6.461, 8.775, 17.841], [4.134, 6.672, 16.61], [9.438, 9.281, 13.423], [6.217, -0.344, 16.457], [4.458, 7.679, 15.045], [8.978, 0.509, 12.414], [8.319, 3.337, 13.783], [2.61, 4.348, 14.518]]}, "run_times": ["melt and quench of 2 cells with the learned potential PET-MAD, 64 runs (168 atoms): 4,223 to 6,777 s each on 4 vCPUs (AMD EPYC).", "r²SCAN relaxation, 127 runs (168 atoms): 143 to 1,041 s each on 16 vCPUs (AMD EPYC, Intel Xeon).", "HSE06 single point, 4 runs (168 atoms): 606 to 761 s each on 16 vCPUs (AMD EPYC, Intel Xeon)."]}